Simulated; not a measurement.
{"formula": "RbNaTcO4", "space_group": "I-4", "property": "magnetic ground state among collinear orders", "method": {"name": "r²SCAN", "program": "dft", "known_error": "On insulators without a U in our tests, it told rightly whether a magnet has a net moment or is an antiferromagnet in 124 of 135, missed measured ordered moments by 0.4 μB on average, and gave an order to 9 of 22 that really have none. Its competing phases and elements may have used any of our builds. Put on one zero, their energies agreed within 0.13 meV per atom in nine of ten, but about one magnetic run in fifty ended in another state."}, "notes": ["The moments are spins alone, and a site's is that within a sphere whose radius is about 0.4 of its atom's shortest bond. That holds only a third to three quarters of a 4d or 5d ion's spin."], "caution": "Some of these results are doubtful; see the notes after them.", "values": {"magnetic_order": "ferromagnetic", "kind_of_order_is_decided_in_this_method": false, "net_moment_μB_per_formula_unit": 1.0, "magnetisation_T": 0.071, "site_moments_μB": {"Tc": 0.43, "O": 0.06}, "list_of_orders": [{"order": "spins opposed in all of the Tc–Tc pairs at 6.11 Å and half at 6.18 Å", "energy_meV_per_magnetic_atom": -0.3}, {"order": "spins opposed in half of the Tc–Tc pairs at 6.11 Å and half at 6.18 Å", "energy_meV_per_magnetic_atom": 0.0}, {"order": "parallel spins", "energy_meV_per_magnetic_atom": 0}, {"order": "spins opposed in none of the Tc–Tc pairs at 6.11 Å and all at 6.18 Å", "energy_meV_per_magnetic_atom": 0.5}]}, "structure": {"cell": {"a": 6.107, "c": 8.828}, "sites": [["Rb", "2a", 0, 0, 0], ["Na", "2b", 0, 0, 0.5], ["Tc", "2c", 0, 0.5, 0.25], ["O", "8g", 0.1185, 0.3007, 0.3698]], "relaxed_in": "r²SCAN", "starting_structure": "a calculated one from the Alexandria database"}, "ground_state": {"method": "r²SCAN", "program": "dft", "energy_above_hull_meV_per_atom": 88}, "notes_on_the_results": {"notes": ["By their coarse meshes of k-points, the list's energies can be several meV off.", "The lowest orders that were compared lie within 1 meV per magnetic atom of each other, so in this method the crystal would order only below about 10 K, if at all, unless other pairs of spins couple more strongly.", "The magnetic order is undecided, since the lowest states are too close to rank with confidence. One of them has opposed spins and no net moment, and the values are for another.", "No state is clearly lower than this one, of those found from five collinear starts. The list's distances and energies, per Tc, are from rougher runs with fewer k-points, on the structure relaxed from parallel spins. With the full k-points, and relaxed only where that promised a gain, the best other state lies 0.3 meV per Tc lower. That is so slight that parallel spins are shown by convention. The gap depends on the order: in r²SCAN and on the same k-points, another state, with opposed spins and no net moment, has a gap that is 0.14 eV wider. The list leaves out the state without moments, which lies at +323.", "Without a U, the gap in r²SCAN of a compound with moments on an open d shell can be several times too narrow."]}}